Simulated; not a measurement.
{"formula": "YMg5Au2", "space_group": "Immm", "property": "relaxed structure and formation energy", "method": {"name": "r²SCAN", "program": "our DFT code", "known_error": "On alloys and other crystals with few anions or none in our tests, it missed measured formation enthalpies by 0.05 eV per atom and volumes by 1.5% on average. Its competing phases and elements may have used any of our builds. Put on one zero, their energies agreed within 0.13 meV per atom in nine of ten, but about one magnetic run in fifty ended in another state."}, "notes": ["The values with spin–orbit coupling rest on a further run, with no atom moved. All the others leave it out. In our tests on six compounds, our DFT code and VASP differed by 0.01 eV per atom on average in the coupling's effect on the formation energy.", "The hull is built from a list of measured and predicted phases of these elements, in the same method. Most of those were relaxed by a learned potential and then loosely by DFT, which in a few left the potential's cell as it was.", "In our tests the cohesive energies of 22 transition metals missed by 0.4 eV per atom on average, and a compound carries its elements' errors in proportion.", "The states at the Fermi level are averaged over about 0.1 eV.", "A label such as Mg1 counts that element's sites, in the structure's order.", "The formation energy is relative to hcp Y (ferromagnetic in r²SCAN, unlike the real metal; the moments lower that metal by about 40 meV per Y atom), hcp Mg and fcc Au.", "Our list of phases has no other structure of this formula, so none was compared."], "structure": {"cell": {"a": 3.93, "b": 8.482, "c": 10.432}, "sites": [["Y", "2a", 0, 0, 0], ["Mg", "2d", 0.5, 0, 0.5], ["Mg", "8l", 0, 0.1898, 0.3461], ["Au", "4j", 0.5, 0, 0.2264]], "relaxed_in": "r²SCAN", "before_relaxation": {"source": "a guess, made by putting other elements into a known structure and scaling its cell", "space_group": "Immm", "cell": {"a": 4.293, "b": 8.133, "c": 10.18}, "sites": [["Y", "2a", 0, 0, 0], ["Mg", "2d", 0.5, 0, 0.5], ["Mg", "8l", 0, 0.1851, 0.3429], ["Au", "4j", 0.5, 0, 0.2357]]}}, "values": {"formation_energy_eV_per_atom": -0.461, "energy_above_hull_meV_per_atom": 36, "cohesive_energy_eV_per_atom": 2.9, "band_gap_eV": 0.0, "states_at_fermi_level_per_eV_per_atom": 0.47, "unenhanced_sommerfeld_coefficient_mJ_per_K2_per_mol_of_atoms": 1.11, "density_g_per_cm3": 5.77, "volume_Å3_per_atom": 21.73, "magnetic_order": "none", "formation_energy_with_spin_orbit_eV_per_atom": -0.478, "band_gap_with_spin_orbit_eV": 0.0, "states_at_fermi_level_with_spin_orbit_per_eV_per_atom": 0.47, "dimensions_of_bonding": 3, "is_polar": false, "nearest_neighbours_Å": {"Mg–Au": 2.74, "Y–Au": 3.07}, "neighbours": {"Y": "4 Au at 3.07 Å and 8 Mg at 3.65 Å", "Mg1": "2 Au at 2.85 Å and 8 Mg at 3.00 Å", "Mg2": "3 Au (1 at 2.74 and 2 at 2.83 Å), 6 Mg at 2.99 to 3.22 Å and 2 Y at 3.65 Å", "Au": "7 Mg (2 at 2.74, 4 at 2.83 and 1 at 2.85 Å) and 2 Y at 3.07 Å"}, "shortest_distances_of_other_pairs_Å": {"Y–Y": 3.93, "Au–Au": 3.93}, "lowest_mixture_of_other_formulas": [{"formula": "Mg3Au", "space_group": "P6_3cm", "share_of_atoms": 0.5, "formation_energy_eV_per_atom": -0.434, "structure_is_from": "the Materials Project"}, {"formula": "Y5Mg16Au5", "space_group": "Cmcm", "share_of_atoms": 0.295, "formation_energy_eV_per_atom": -0.437, "structure_is_by_analogy": true}, {"formula": "YMgAu", "space_group": "P-62m", "share_of_atoms": 0.204, "formation_energy_eV_per_atom": -0.738, "structure_is_from": "the Materials Project"}], "energy_above_that_mixture_meV_per_atom": 36}, "notes_on_the_results": {"notes": ["DFT reaches this structure both by itself and after a learned potential has taken the relaxation's first steps. No distortion of lower symmetry was looked for, except any that an order of spins or orbitals brings, so the crystal may be unstable against one.", "No lower state came from starting with parallel spins."]}, "run_times": {"relaxation_and_ground_state": ["The learned potential PET-MAD, first guess at the structure, which DFT may not use (8 atoms): 12 s on 4 vCPUs (AMD EPYC).", "Our DFT code, r²SCAN single point, 6 runs (8 atoms): from 8 s (192 k-points, light settings) to 21 s (640 k-points) on 4 vCPUs (AMD EPYC), summing to 94 s.", "Our DFT code, r²SCAN relaxation, 2 runs (8 atoms, 4 steps): 9 s (288 k-points) and 11 s (640 k-points) on 16 vCPUs (AMD EPYC).", "Our DFT code, r²SCAN relaxation, 2 runs (8 atoms, 80 k-points): 8 s (2 steps) and 12 s (5 steps) on 4 vCPUs (AMD EPYC).", "Our DFT code, r²SCAN single point with band energies (8 atoms, 288 k-points, bands at 210 k-points): 13 s on 16 vCPUs (AMD EPYC).", "Our DFT code, r²SCAN single point with density of states (8 atoms, 135 k-points, 1,080-point k-mesh for the density of states): 9 s on 16 vCPUs (AMD EPYC).", "Our DFT code, r²SCAN+SOC single point with density of states (8 atoms, 135 k-points, 1,080-point k-mesh for the density of states): 23 s on 16 vCPUs (AMD EPYC).", "Together these used 26 vCPU-minutes."]}}